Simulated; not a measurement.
{"material": "AlN with Mg on 16.7% of the cation sites and Zr on 16.7% of the cation sites, as a (0001) film at -3% biaxial strain", "wanted": "its permittivity, stiffness and piezoelectric constants", "series": ["AlN with 8 Mg on cation sites and 8 X on cation sites, in a cell of 48 formula units, as a film at -3% strain: the element X changes", "AlN with n Mg on cation sites and n Zr on cation sites, in a cell of 48 formula units, as a film at -3% strain: the number n changes", "AlN with 8 Mg on cation sites and 8 Zr on cation sites, in a cell of 48 formula units, as a film: the strain changes", "AlN with 8 X on cation sites and 8 Zr on cation sites, in a cell of 48 formula units, as a film at -3% strain: the element X changes"], "method": "Plane-wave PAW DFT in our DFT code, at 0 K, in a neutral periodic cell of 48 formula units, Al32Mg8Zr8N48, with a smooth cutoff centred at 570 eV (510 in HSE06). Structures were searched with the learned potential PET-MAD, and relaxed on the forces of r²SCAN+rVV10. The cations are in one fixed quasi-random arrangement. The film is a bulk cell with no surfaces, whose plane is held at this strain from the same composition's stress-free wurtzite phase (positive is tensile). Its height is free. Values in r²SCAN, PBEsol and LDA are each relaxed again in that functional, on its own lattice. Gaps are between the last filled and the first empty level on four k-points that include Γ, after a search for lower electronic states, and HSE06's are on the r²SCAN+rVV10 structures. Optical permittivities and Born charges are by perturbation theory, on k-points that our DFT code refines. The ions' harmonic response, the stiffness and the Berry phases are by finite differences on the k-point (¼, ¼, ¼).", "definitions": "Permittivities are relative and at fixed strain, stiffnesses are at fixed field, and piezoelectric constants are the proper ones. All are those of one domain, with no part from moving walls, hopping defects or a change of phase. Axis 3 is c, from a cation to the anion that it bonds along c, and the tensors are averaged about it. d33f = e33/C33 and e31f = e31 − e33·C13/C33 are a clamped film's, kt² = e33²/(e33² + ε₀·ε33·C33), and the sound speed is the longitudinal one at open circuit. Stiffnesses are the slopes of the stress in the strained state, and C13 is that of σ3. The effective polar frequency is that at which one vibration with all the Born charges' strength would give the ions' part of the permittivity. The shifts are means along axis 3, for a field or a strain along it, and linearity is tested only there. Coordinations are Hoppe's effective ones.", "known_errors": ["Mean errors of r²SCAN+rVV10 against measurements at room temperature, with marks that were set beforehand: undoped wurtzites' stiffness, 5% on 15 values (mark 10%); undoped wurtzites' piezoelectric constants, 17% on 6 values (mark 20%); undoped wurtzites' static permittivity, 8% on 5 values (mark 15%); AlScN's stiffness, 5% on 14 values (mark 10%) and 8% on 6 changes with doping (mark 50%); AlScN's piezoelectric constants e, 10% on 11 values (mark 20%) and 22% on 2 changes with doping (mark 50%); AlScN's piezoelectric constants d, 13% on 7 values (mark 30%); d33 in wurtzite alloys other than AlScN, 57% on 4 values (mark 30%), which misses; their gain in d33, 37% on 6 changes with doping (mark 50%); AlN alloys' coupling, 36% on 7 values (mark 30%) and 65% on 2 changes with doping (mark 50%), which misses; AlN alloys' sound speed, 6% on 5 values (mark 7%) and 20% on 3 changes with doping (mark 50%); AlN alloys' static permittivity, 19% on 8 values (mark 20%); wurtzites' optical permittivity, 12% on 11 values (mark 10%) and 37% on 5 changes with doping (mark 50%), which misses.", "For AlN and its alloys alone, the sizes were off by these amounts: static permittivity −35 to +15% (9 values); constants e −13 to +24% (14 values); constants d −22 to +28% (9 values); coupling −4 to +94% (7 values); stiffness −16 to +14% (19 values); optical permittivity −6 to −3% (3 values).", "Most alloys' measured values are films' or resonators', and laboratories differ by up to about half, so that error may not all be the method's. Strained films, GaN's piezoelectric constants and hosts other than AlN, GaN and ZnO weren't checked against measurements.", "Against denser k-meshes, in three alloys, the semilocal permittivities, stiffnesses and e33 moved by 0.2% at most, and the shears' e by under 2%.", "In 8 polar cells VASP, along our DFT code's patterns of shifts, differed on average by 12.6% in the ions' part of ε33, 1.2% in e33 and 0.3% in C33.", "In 12 nitride alloys, the standard deviation between two or three quasi-random arrangements was 0 to 8% in e33, 1 to 12% in d33f and 0 to 5% in ε33."], "phases": {"wurtzite": {"static_permittivity_33": {"r²SCAN+rVV10": 11.61, "r²SCAN": 11.59, "PBEsol": 12.39, "LDA": 12.26}, "static_permittivity_11": {"r²SCAN+rVV10": 9.35, "r²SCAN": 9.33, "PBEsol": 9.97, "LDA": 9.84}, "optical_permittivity_33": {"r²SCAN+rVV10": 5.14, "r²SCAN": 5.12, "PBEsol": 5.66, "LDA": 5.58}, "optical_permittivity_11": {"r²SCAN+rVV10": 4.94, "r²SCAN": 4.91, "PBEsol": 5.41, "LDA": 5.35}, "e33_C_per_m2": {"r²SCAN+rVV10": 1.58, "r²SCAN": 1.51, "PBEsol": 1.65, "LDA": 1.75}, "e31_C_per_m2": {"r²SCAN+rVV10": -0.77, "r²SCAN": -0.76, "PBEsol": -0.76, "LDA": -0.78}, "e15_C_per_m2": {"r²SCAN+rVV10": -0.58, "r²SCAN": -0.55, "PBEsol": -0.59, "LDA": -0.62}, "d33f_pm_per_V": {"r²SCAN+rVV10": 5.09, "r²SCAN": 4.9, "PBEsol": 5.81, "LDA": 5.87}, "e31f_C_per_m2": {"r²SCAN+rVV10": -1.4, "r²SCAN": -1.35, "PBEsol": -1.46, "LDA": -1.54}, "thickness_coupling_kt2_percent": {"r²SCAN+rVV10": 7.2, "r²SCAN": 6.7, "PBEsol": 8.0, "LDA": 8.6}, "C33_GPa": {"r²SCAN+rVV10": 310, "r²SCAN": 309, "PBEsol": 284, "LDA": 298}, "C11_GPa": {"r²SCAN+rVV10": 332, "r²SCAN": 333, "PBEsol": 308, "LDA": 320}, "C12_GPa": {"r²SCAN+rVV10": 162, "r²SCAN": 160, "PBEsol": 155, "LDA": 162}, "C13_GPa": {"r²SCAN+rVV10": 124, "r²SCAN": 121, "PBEsol": 120, "LDA": 129}, "C44_GPa": {"r²SCAN+rVV10": 77, "r²SCAN": 78, "PBEsol": 70, "LDA": 72}, "sound_speed_along_c_km_per_s": {"r²SCAN+rVV10": 9.33, "r²SCAN": 9.31, "PBEsol": 9.0, "LDA": 9.14}, "gap_eV": {"r²SCAN+rVV10": 2.41, "r²SCAN": 2.42, "PBEsol": 2.04, "LDA": 2.03, "HSE06": 3.17}, "lattice_constants_A": {"r²SCAN+rVV10": [3.146, 5.181], "r²SCAN": [3.149, 5.19], "PBEsol": [3.153, 5.187], "LDA": [3.129, 5.141]}, "what_explains_them_in_r²SCAN+rVV10": {"c_over_a": 1.647, "mean_u": 0.3778, "least_and_most_buckling_of_a_column_A": [0.44, 0.74], "volume_per_cation_site_A3": 22.2, "density_g_per_cm3": 3.833, "by_element": {"Al": {"coordination": 3.9, "bond_A": 1.881, "bader_charge_e": 2.5, "born_charge_11_33_e": [2.6, 2.71], "shift_against_N_pm_per_MV_per_cm": 0.22, "shift_against_N_pm_per_percent_of_strain": 0.66}, "Mg": {"coordination": 3.9, "bond_A": 2.033, "bader_charge_e": 1.69, "born_charge_11_33_e": [1.85, 1.99], "shift_against_N_pm_per_MV_per_cm": 0.25, "shift_against_N_pm_per_percent_of_strain": 1.12}, "Zr": {"coordination": 3.9, "bond_A": 2.042, "bader_charge_e": 2.27, "born_charge_11_33_e": [3.92, 4.08], "shift_against_N_pm_per_MV_per_cm": 0.43, "shift_against_N_pm_per_percent_of_strain": 2.31}, "N": {"coordination": 3.8, "bond_A": 1.92, "bader_charge_e": -2.32, "born_charge_11_33_e": [-2.7, -2.82]}}, "mean_stress_in_the_plane_GPa": -10.8, "effective_polar_frequency_11_33_per_cm": [617, 532], "ions'_part_of_the_permittivity_33": {"linear": 6.46, "between fields of ±1 MV/cm": 6.45}, "with_the_ions_clamped": {"e33_C_per_m2": -0.66, "C33_GPa": 439}, "ions'_part_of_e33_C_per_m2": {"linear": 2.23, "between strains of ±0.5%": 2.24}}}}, "changes": {"from": "AlN with Mg on 16.7% of the cation sites and Zr on 16.7% of the cation sites, as a (0001) film at 0% biaxial strain", "the wurtzite phase's static permittivity along c": {"r²SCAN+rVV10": -1.18, "r²SCAN": -1.19, "PBEsol": -1.36, "LDA": -1.28, "methods_agree_on_the_sign": "yes"}, "the wurtzite phase's e33, in C/m²": {"r²SCAN+rVV10": -0.79, "r²SCAN": -0.78, "PBEsol": -0.84, "LDA": -0.87, "methods_agree_on_the_sign": "yes"}, "the wurtzite phase's d33 with its plane clamped, in pm/V": {"r²SCAN+rVV10": -5.08, "r²SCAN": -4.88, "PBEsol": -6.16, "LDA": -6.25, "methods_agree_on_the_sign": "yes"}, "the wurtzite phase's thickness coupling kt², in %": {"r²SCAN+rVV10": -10.3, "r²SCAN": -9.8, "PBEsol": -11.7, "LDA": -12.3, "methods_agree_on_the_sign": "yes"}, "the wurtzite phase's C33, in GPa": {"r²SCAN+rVV10": 77, "r²SCAN": 75, "PBEsol": 76, "LDA": 82, "methods_agree_on_the_sign": "yes"}}, "r²SCAN+rVV10_structure_of_the_wurtzite_phase": {"cell_A": [[9.437, 0.0, 0.0], [0.0, 10.897, 0.0], [0.0, 0.0, 10.362]], "fractional_positions": {"Al": "0.9933 0.0103 0.9962; 0.1674 0.2418 0.9989; 0.0028 0.1611 0.2467; 0.9945 0.0074 0.5003; 0.1604 0.2489 0.5025; 0.9992 0.1681 0.7477; 0.1656 0.4095 0.7473; 0.9968 0.6740 0.2630; 0.1616 0.9298 0.2508; 0.9966 0.4984 0.5165; 0.9879 0.6662 0.7483; 0.1646 0.9308 0.7515; 0.3291 0.1668 0.2554; 0.5038 0.4050 0.2515; 0.5083 0.2452 0.5000; 0.3357 0.4927 0.0034; 0.5040 0.7536 0.9892; 0.5040 0.9278 0.2555; 0.5127 0.7576 0.5087; 0.4990 0.9142 0.7455; 0.8309 0.2401 0.9899; 0.6689 0.1566 0.2554; 0.6706 0.9976 0.5005; 0.8340 0.2444 0.5073; 0.6679 0.1610 0.7395; 0.8269 0.4111 0.7454; 0.6590 0.5011 0.9892; 0.8355 0.9242 0.2543; 0.6736 0.5000 0.5139; 0.8329 0.7560 0.5081; 0.6682 0.6685 0.7501; 0.8356 0.9208 0.7497", "Mg": "0.1666 0.4058 0.2533; 0.3403 0.0002 0.0024; 0.3399 0.0084 0.4924; 0.3335 0.1608 0.7377; 0.5026 0.4123 0.7474; 0.3412 0.6664 0.7634; 0.6692 0.9922 0.9941; 0.8217 0.7594 0.9969", "Zr": "0.9960 0.4918 0.9931; 0.1514 0.7643 0.9840; 0.1721 0.7635 0.5179; 0.5035 0.2449 0.9968; 0.3317 0.6706 0.2293; 0.3373 0.4911 0.4990; 0.8336 0.4070 0.2587; 0.6682 0.6706 0.2514", "N": "0.9968 0.0018 0.1847; 0.1635 0.2366 0.1815; 0.9959 0.1695 0.4326; 0.1493 0.4158 0.4481; 0.9985 0.0052 0.6826; 0.1524 0.2528 0.6823; 0.9997 0.1739 0.9342; 0.1785 0.4086 0.9357; 0.9971 0.5137 0.1944; 0.1479 0.7626 0.1931; 0.9956 0.6635 0.4486; 0.1507 0.9254 0.4310; 0.9966 0.4985 0.7012; 0.1530 0.7567 0.7183; 0.9845 0.6606 0.9275; 0.1566 0.9380 0.9322; 0.3339 0.0005 0.2078; 0.5046 0.2419 0.2022; 0.3319 0.1904 0.4356; 0.5262 0.4121 0.4327; 0.3313 0.9811 0.6839; 0.5135 0.2428 0.6766; 0.3269 0.1715 0.9369; 0.4967 0.4239 0.9440; 0.3451 0.4879 0.1908; 0.5053 0.7685 0.1763; 0.3481 0.6753 0.4344; 0.5170 0.9104 0.4340; 0.3204 0.4970 0.6888; 0.5113 0.7500 0.6851; 0.3340 0.6615 0.9742; 0.4989 0.9051 0.9248; 0.6700 0.9988 0.1973; 0.8330 0.2362 0.1789; 0.6742 0.1639 0.4378; 0.8355 0.4146 0.4577; 0.6696 0.9965 0.6833; 0.8343 0.2476 0.6878; 0.6768 0.1645 0.9212; 0.8152 0.4059 0.9344; 0.6608 0.4920 0.1785; 0.8426 0.7588 0.2005; 0.6732 0.6642 0.4505; 0.8371 0.9170 0.4405; 0.6778 0.5068 0.6903; 0.8327 0.7536 0.6891; 0.6563 0.6603 0.9357; 0.8496 0.9235 0.9271"}}, "run_times": ["one phase's search with PET-MAD, and its r²SCAN+rVV10 relaxations in our DFT code (96 atoms): 170 s on 4 vCPUs (AMD EPYC).", "one phase's search with PET-MAD, and its r²SCAN+rVV10 relaxations in our DFT code (96 atoms): 181 s on 8 vCPUs (AMD EPYC).", "one phase's r²SCAN+rVV10 relaxations in our DFT code as a clamped film, with starts and steps from PET-MAD (96 atoms): 126 s on 8 vCPUs (AMD EPYC).", "r²SCAN+rVV10 relaxations and responses to fields and strains, for 1 phase, in our DFT code (96 atoms): 704 s on 16 vCPUs (AMD EPYC).", "the phases relaxed again in r²SCAN, in our DFT code, with steps from PET-MAD (96 atoms): 114 s on 8 vCPUs (Intel Xeon).", "r²SCAN relaxations and responses to fields and strains, for 1 phase, in our DFT code (96 atoms): 650 s on 16 vCPUs (AMD EPYC).", "the phases relaxed again in PBEsol, in our DFT code, with steps from PET-MAD (96 atoms): 91 s on 8 vCPUs (Intel Xeon).", "PBEsol relaxations and responses to fields and strains, for 1 phase, in our DFT code (96 atoms): 768 s on 16 vCPUs (Intel Xeon).", "the phases relaxed again in LDA, in our DFT code, with steps from PET-MAD (96 atoms): 92 s on 8 vCPUs (Intel Xeon).", "LDA relaxations and responses to fields and strains, for 1 phase, in our DFT code (96 atoms): 483 s on 16 vCPUs (Intel Xeon).", "HSE06 single points in our DFT code, with a search for lower electronic states (96 atoms): 158 s on 16 vCPUs (AMD EPYC)."]}